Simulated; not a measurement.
{"formula": "Ba2RuH6", "space_group": "Fm-3m", "property": "spin–orbit splittings at the band edges", "method": {"name": "r²SCAN with spin–orbit coupling", "program": "dft", "known_error": "In our tests on 11 semiconductors with no atom heavier than tellurium, r²SCAN's split-off energies were typically 5% under the measured ones (in Carrier and Wei, arXiv:cond-mat/0403409), while its gaps are usually too narrow, and its spin splittings have had only one test against measurement (Sakano et al., arXiv:1205.3005)."}, "notes": ["The bands, and so the gap, were made self-consistent with spin–orbit coupling, with no atom moved.", "The crystal has an inversion, which with time reversal keeps every level twofold, so no band's spins are split.", "The remaining notes are on the crystal's structure and ground state.", "The gap in r²SCAN is typically 20 to 30% too narrow, by our tests."], "structure": {"cell": {"a": 8.031}, "sites": [["Ba", "8c", 0.25, 0.25, 0.25], ["Ru", "4a", 0, 0, 0], ["H", "24e", 0.2151, 0, 0]], "relaxed_in": "r²SCAN", "starting_structure": "a calculated one from the Materials Project"}, "values": {"r²SCAN_gap_without_the_coupling_eV": 2.15, "r²SCAN_gap_with_the_coupling_eV": 2.1, "valence_top_at": "Γ", "conduction_bottom_at": "X", "valence_split_off_energy_eV": 0.094, "valence_spin_splitting_meV": 0, "valence_spin_splitting_coefficient_α_eV_Å": 0, "conduction_spin_splitting_meV": 0, "conduction_spin_splitting_coefficient_α_eV_Å": 0}, "ground_state": {"method": "r²SCAN", "program": "dft", "energy_above_hull_meV_per_atom": 0, "magnetic_order": "none"}, "notes_on_the_results": {"notes": ["Without the coupling, the valence edge at Γ is a threefold level. With it, the edge there is twofold, counting spins, and a fourfold level lies 94 meV lower, which is the split-off energy. The coupling has the reverse of its sign in p orbitals, so papers often give this energy a minus sign.", "Without the coupling, the conduction edge isn't a threefold level that lies clear of the other bands, so it gets no split-off energy."]}, "run_times": {"this_property": ["r²SCAN+SOC single point with band energies (9 atoms, 4×4×4 k-mesh, with a search for the band edges over many further k-points): 5 s on 16 vCPUs (AMD EPYC)."]}}